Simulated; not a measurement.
{"formula": "La4AgGa2", "space_group": "R-3m", "property": "relaxed structure and formation energy", "method": {"name": "r²SCAN", "program": "dft", "known_error": "On alloys and other crystals with few anions or none in our tests, it missed measured formation enthalpies by 0.05 eV per atom and volumes by 1.5% on average. Its competing phases and elements may have used any of our builds. Put on one zero, their energies agreed within 0.13 meV per atom in nine of ten, but about one magnetic run in fifty ended in another state."}, "notes": ["A learned potential took the relaxation's first steps, and DFT finished it. No distortion of lower symmetry was looked for, except any that an order of spins or orbitals brings, so the crystal may be unstable against one.", "The hull is built from a list of measured and predicted phases of these elements, in the same method. Most of those were relaxed by a learned potential and then loosely by DFT, which in a few left the potential's cell as it was.", "In our tests the cohesive energies of 22 transition metals missed by 0.4 eV per atom on average, and a compound carries its elements' errors in proportion.", "The states at the Fermi level are averaged over about 0.1 eV.", "A label such as La1 counts that element's sites, in the structure's order.", "The formation energy is relative to double hcp La, fcc Ag and α-Ga.", "Our list of phases has no other structure of this formula, so none was compared."], "caution": "Some of these results are doubtful; see the notes after them.", "values": {"formation_energy_eV_per_atom": -0.421, "energy_above_hull_meV_per_atom": 73, "cohesive_energy_eV_per_atom": 3.89, "band_gap_eV": 0.0, "states_at_fermi_level_per_eV_per_atom": 1.0, "unenhanced_sommerfeld_coefficient_mJ_per_K2_per_mol_of_atoms": 2.35, "density_g_per_cm3": 6.37, "volume_Å3_per_atom": 29.91, "magnetic_order": "ferromagnetic", "kind_of_order_is_decided_in_this_method": false, "net_moment_μB_per_formula_unit": 0.95, "dimensions_of_bonding": 3, "is_polar": false, "nearest_neighbours_Å": {"La–Ga": 3.14, "La–Ag": 3.27}, "neighbours": {"La1": "4 Ga (1 at 3.14 and 3 at 3.28 Å), 1 Ag at 3.27 Å and 6 La (3 at 3.66 and 3 at 3.71 Å)", "La2": "4 Ga (3 at 3.21 and 1 at 3.31 Å), 3 Ag at 3.30 Å and 6 La (3 at 3.71 and 3 at 3.89 Å)", "Ag": "8 La (2 at 3.27 and 6 at 3.30 Å)", "Ga": "8 La at 3.14 to 3.31 Å"}, "shortest_distances_of_other_pairs_Å": {"Ag–Ga": 3.73}, "lowest_mixture_of_other_formulas": [{"formula": "La5Ga3", "space_group": "P4/ncc", "share_of_atoms": 0.571, "formation_energy_eV_per_atom": -0.557, "structure_is_from": "the Materials Project"}, {"formula": "LaAg", "space_group": "Pnma", "share_of_atoms": 0.286, "formation_energy_eV_per_atom": -0.268, "structure_is_by_analogy": true}, {"formula": "LaGa", "space_group": "Cmcm", "share_of_atoms": 0.143, "formation_energy_eV_per_atom": -0.69, "structure_is_from": "the Materials Project"}], "energy_above_that_mixture_meV_per_atom": 73}, "structure": {"cell": {"a": 5.324, "c": 25.589}, "sites": [["La", "6c", 0, 0, 0.1279], ["La", "6c", 0, 0, 0.3798], ["Ag", "3a", 0, 0, 0], ["Ga", "6c", 0, 0, 0.2505]], "relaxed_in": "r²SCAN", "before_relaxation": {"source": "a calculated one from the Alexandria database", "space_group": "R-3m", "cell": {"a": 5.317, "c": 25.54}, "sites": [["La", "6c", 0, 0, 0.1289], ["La", "6c", 0, 0, 0.3809], ["Ag", "3a", 0, 0, 0], ["Ga", "6c", 0, 0, 0.2517]]}}, "notes_on_the_results": {"notes": ["The magnetic order is undecided, since the lowest states are too close to rank with confidence. DFT often gives a metal weak moments that the real one lacks, so this one's may not be real."]}, "run_times": {"relaxation_and_ground_state": ["The learned potential PET-MAD, first guess at the structure, which DFT may not use (7 atoms): 16 s on 4 vCPUs (Intel Xeon).", "r²SCAN single point, 8 runs: from 10 s (7 atoms, 49 k-points, spin-polarised) to 61 s (14 atoms, 98 k-points, spin-polarised, light settings) on 4 vCPUs (AMD EPYC), summing to 3.1 min.", "r²SCAN single point, 3 runs (spin-polarised): from 14 s to 39 s (both of those: 14 atoms, 100 k-points, light settings) on 16 vCPUs (AMD EPYC), summing to 69 s.", "r²SCAN relaxation (7 atoms, 196 k-points, spin-polarised, 4 steps): 9 s on 16 vCPUs (AMD EPYC).", "r²SCAN single point with band energies (7 atoms, 500 k-points, bands at 150 k-points, spin-polarised): 23 s on 16 vCPUs (AMD EPYC).", "Together these used 40 vCPU-minutes."]}}